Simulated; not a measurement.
{"formula": "BaCO3", "space_group": "Pnma", "property": "spin–orbit splittings at the band edges", "method": {"name": "r²SCAN with spin–orbit coupling", "program": "dft", "known_error": "In our tests on 11 semiconductors with no atom heavier than tellurium, r²SCAN's split-off energies were typically 5% under the measured ones (in Carrier and Wei, arXiv:cond-mat/0403409), while its gaps are usually too narrow, and its spin splittings have had only one test against measurement (Sakano et al., arXiv:1205.3005)."}, "notes": ["The bands, and so the gap, were made self-consistent with spin–orbit coupling, with no atom moved.", "The crystal has an inversion, which with time reversal keeps every level twofold, so no band's spins are split.", "The remaining notes are on the crystal's structure and ground state.", "The gap in r²SCAN is typically 20 to 30% too narrow, by our tests."], "structure": {"cell": {"a": 6.4, "b": 5.333, "c": 8.942}, "sites": [["Ba", "4c", 0.2456, 0.25, 0.0838], ["C", "4c", 0.0824, 0.25, 0.7438], ["O", "4c", 0.0896, 0.25, 0.5998], ["O", "8d", 0.0824, 0.0406, 0.8161]], "relaxed_in": "r²SCAN", "starting_structure": "a measured one from the Crystallography Open Database"}, "values": {"r²SCAN_gap_without_the_coupling_eV": 5.0, "r²SCAN_gap_with_the_coupling_eV": 5.0, "valence_top_at": "Γ", "conduction_bottom_at": "Γ", "valence_spin_splitting_meV": 0, "valence_spin_splitting_coefficient_α_eV_Å": 0, "conduction_spin_splitting_meV": 0, "conduction_spin_splitting_coefficient_α_eV_Å": 0}, "ground_state": {"method": "r²SCAN", "program": "dft", "energy_above_hull_meV_per_atom": 0, "magnetic_order": "none"}, "notes_on_the_results": {"notes": ["Without the coupling, neither edge is a threefold level that lies clear of the other bands, so no split-off energy is given."]}, "run_times": {"this_property": ["r²SCAN+SOC single point with band energies (20 atoms, 36 k-points, with a search for the band edges): 2.1 min on 16 vCPUs (AMD EPYC)."]}}